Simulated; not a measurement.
{"material": "amorphous Si₆₀Al₄₀ oxynitride with 22% N", "family": "silicate glasses and oxynitrides", "design": {"base": "Si", "second": "Al", "second_percent": 40, "third": null, "third_percent": 0, "fourth": null, "fourth_percent": 0, "nitrogen": 22}, "nominal_atomic_percent": {"Al": 15.26, "N": 13.61, "O": 48.25, "Si": 22.89}, "method": "One cell of this glass, which learned potentials quenched from the melt and DFT then relaxed. One cell's values scatter about the glass's. Springs kept the hot anions from pairing. So fast a quench leaves more disorder than a real glass has, and the composition may really crystallise or unmix. VASP then calculated the cells in r²SCAN+rVV10 at one k-point, without spin. A cell counts as relaxed if no force is over 0.15 eV/Å. A learned potential proposes how the ions follow a strain or a field, and directions in which it slides are pinned. That can leave one cell's modulus a fifth too high. The moduli are Voigt's averages, an upper bound. Neighbours are counted within 1.32 times the cation's usual distance to its three nearest anions, and their means are over the cations. The mean bond length averages each kind of bond's median. The formation energy is from the elements' crystals and molecules, whose runs had their own cutoff and k-meshes, with no correction. The electrons' responses are plain r²SCAN's. The spectrum is of independent electrons on a finer mesh, with the empty bands raised by HSE06's shift. Tauc's line is fitted where α is 30,000 to 200,000 per cm, and no gap is given where it ends well below the cells' lowest transitions. The index is at 633 nm, from ε∞ in a finite field, with that spectrum's dispersion.", "check_against_measurements": {"summary": "Against measurements on dense films and bulk glasses of oxides and oxynitrides, this method's mean error, and its root-mean-square error in a change, were: density 1% low and 5% (45 cases); Young's modulus 18% low and 21% (29 cases); index 1% high and 3% (34 cases); dielectric constant κ 3% low and 37% (76 cases); Tauc gap 13% low and 23% (31 cases, and 1 with no value). Over amorphous materials of all sorts, they were 1% high and 2% for 50 bond lengths, and 1% high and 13% for 53 coordination numbers. No formation energy or thermal conductivity was compared.", "properties": {"density": {"bar": "met", "least_change_taken_as_resolved": "12%"}, "Young's modulus": {"bar": "missed, with an error in a change of 21% (23% among films), against a bar of 11% and 64% for predicting no change", "least_change_taken_as_resolved": "26%"}, "refractive index": {"bar": "missed, with an error in a change of 4.1% among films, against a bar of 3.5% and 19% for predicting no change", "least_change_taken_as_resolved": "7%"}, "dielectric constant κ": {"bar": "missed, with an error in a change of 37% (45% among films), against a bar of 15% and 90% for predicting no change", "least_change_taken_as_resolved": "45%"}, "Tauc gap": {"bar": "missed, with an error in a change of 23%, against a bar of 9% and 39% for predicting no change", "least_change_taken_as_resolved": "26%"}, "mean bond length": {"bar": "missed, with an error in a change of 2.7% among films, against a bar of 2% and 22% for predicting no change", "least_change_taken_as_resolved": "4%"}, "mean coordination number": {"bar": "missed, with an error in a change of 13% (15% among films), against a bar of 10% and 69% for predicting no change", "least_change_taken_as_resolved": "17%"}}}, "atoms_in_the_cell": {"Al": 15, "N": 13, "O": 47, "Si": 22}, "density_g_per_cm3": 2.743, "youngs_modulus_gpa": 109.559, "mean_coordination": 4.081, "mean_bond_length_angstrom": 1.726, "formation_energy_ev_per_atom": -2.548, "bulk_modulus_gpa": 72.053, "shear_modulus_gpa": 43.944, "failures": [], "structure_from_the_learned_potential": {"cubic_cell_side_angstrom": 10.607, "positions_angstrom": {"Al": [[3.994, 10.493, 0.297], [1.662, 1.069, 10.099], [5.614, 10.36, 2.861], [8.496, 8.485, 8.417], [2.228, 10.448, 4.913], [9.236, 5.846, 3.316], [3.809, 1.837, 7.995], [10.189, 10.053, 6.201], [5.385, 7.037, 7.999], [9.182, 0.93, 8.871], [5.212, 2.593, 1.8], [9.797, 9.982, 0.512], [3.161, 9.548, 8.19], [5.08, 8.08, 0.7], [1.405, 2.218, 5.806]], "N": [[2.081, 0.776, 1.415], [3.591, 3.046, 2.54], [8.396, 7.295, 2.385], [4.984, 4.135, 0.733], [7.127, 4.26, 9.307], [8.574, 4.279, 4.066], [5.145, 0.985, 6.849], [5.519, 6.278, 6.374], [3.379, 8.663, 0.52], [8.449, 8.86, 10.52], [3.293, 0.519, 9.28], [7.416, 9.984, 3.109], [10.071, 10.5, 2.272]], "O": [[9.498, 2.75, 8.75], [2.655, 2.464, 6.899], [7.204, 7.072, 8.43], [6.953, 7.468, 4.441], [2.114, 1.517, 4.2], [7.008, 2.214, 5.055], [1.805, 9.538, 3.494], [5.934, 4.527, 4.245], [3.57, 5.014, 5.097], [0.096, 3.344, 5.688], [4.313, 8.29, 8.364], [3.595, 5.864, 2.565], [4.974, 0.798, 1.582], [9.211, 0.191, 4.959], [6.773, 2.662, 2.56], [7.933, 0.743, 10.129], [7.073, 9.56, 8.396], [4.234, 7.535, 4.412], [1.649, 9.108, 8.946], [10.541, 0.521, 9.995], [5.707, 9.67, 0.013], [0.014, 5.562, 2.351], [0.886, 3.034, 2.54], [0.215, 4.939, 8.614], [8.62, 6.109, 10.423], [3.249, 9.845, 6.308], [5.668, 8.512, 2.357], [5.754, 8.99, 6.033], [5.483, 3.605, 6.613], [1.383, 6.839, 9.888], [2.109, 4.662, 0.901], [10.274, 3.868, 0.379], [5.252, 5.768, 9.264], [0.982, 0.461, 6.077], [10.02, 5.968, 5.14], [1.449, 2.665, 9.472], [0.793, 9.001, 0.861], [1.752, 6.773, 4.434], [1.315, 6.619, 7.054], [4.607, 10.572, 4.278], [9.851, 7.438, 8.301], [4.666, 2.969, 8.965], [8.58, 4.417, 6.873], [6.519, 7.002, 0.363], [0.049, 8.478, 5.624], [9.405, 10.137, 7.763], [7.461, 2.126, 7.623]], "Si": [[3.56, 4.496, 1.637], [4.812, 10.294, 5.881], [0.656, 4.334, 1.578], [2.225, 2.102, 2.642], [0.536, 6.532, 8.506], [6.253, 2.165, 6.489], [7.11, 3.429, 3.93], [7.142, 5.953, 9.629], [8.185, 7.363, 0.725], [7.184, 8.278, 3.074], [1.167, 10.094, 2.144], [8.104, 3.531, 8.146], [8.935, 10.528, 3.454], [5.109, 4.821, 5.625], [1.924, 8.314, 10.34], [0.184, 3.609, 9.49], [7.132, 9.959, 9.928], [5.377, 4.146, 9.7], [5.584, 7.548, 5.31], [9.492, 4.359, 5.5], [0.675, 7.008, 5.616], [3.251, 6.271, 4.102]]}}, "structure_relaxed_by_dft": {"cubic_cell_side_angstrom": 10.58, "positions_angstrom": {"Al": [[3.955, 10.455, 0.298], [1.652, 1.091, 10.059], [5.575, 10.319, 2.863], [8.462, 8.482, 8.37], [2.248, 10.42, 4.878], [9.223, 5.843, 3.306], [3.805, 1.821, 7.984], [10.183, 10.023, 6.177], [5.356, 7.001, 7.985], [9.117, 0.955, 8.792], [5.207, 2.567, 1.815], [9.68, 10.081, 0.474], [3.128, 9.507, 8.169], [5.044, 8.037, 0.717], [1.417, 2.208, 5.786]], "N": [[2.064, 0.795, 1.4], [3.591, 3.035, 2.545], [8.391, 7.292, 2.388], [5.012, 4.119, 0.755], [7.118, 4.254, 9.285], [8.57, 4.259, 4.036], [5.151, 0.966, 6.85], [5.51, 6.237, 6.366], [3.344, 8.63, 0.522], [8.42, 8.83, 10.489], [3.268, 0.501, 9.249], [7.377, 9.959, 3.122], [10.007, 10.545, 2.241]], "O": [[9.495, 2.76, 8.72], [2.679, 2.452, 6.867], [7.167, 7.076, 8.412], [6.945, 7.423, 4.435], [2.099, 1.518, 4.181], [7.055, 2.196, 5.079], [1.753, 9.522, 3.47], [5.922, 4.471, 4.237], [3.562, 4.979, 5.083], [0.1, 3.326, 5.692], [4.299, 8.265, 8.334], [3.613, 5.855, 2.558], [4.938, 0.781, 1.58], [9.2, 0.203, 4.947], [6.771, 2.59, 2.577], [7.981, 0.702, 10.174], [7.051, 9.587, 8.376], [4.222, 7.515, 4.419], [1.616, 9.042, 8.896], [10.513, 0.561, 9.907], [5.679, 9.624, 0.022], [0.024, 5.584, 2.329], [0.886, 3.059, 2.539], [0.197, 4.938, 8.562], [8.608, 6.09, 10.399], [3.236, 9.809, 6.306], [5.645, 8.477, 2.361], [5.762, 8.962, 6.012], [5.509, 3.579, 6.618], [1.32, 6.816, 9.891], [2.13, 4.655, 0.89], [10.258, 3.873, 0.366], [5.225, 5.736, 9.247], [1.002, 0.457, 6.062], [10.001, 5.947, 5.129], [1.486, 2.696, 9.437], [0.741, 9.026, 0.831], [1.748, 6.741, 4.408], [1.331, 6.611, 7.032], [4.554, 10.537, 4.278], [9.798, 7.417, 8.233], [4.683, 2.926, 8.97], [8.542, 4.408, 6.841], [6.5, 6.977, 0.374], [0.044, 8.455, 5.582], [9.369, 10.119, 7.719], [7.486, 2.089, 7.649]], "Si": [[3.576, 4.479, 1.64], [4.801, 10.253, 5.883], [0.667, 4.349, 1.564], [2.216, 2.107, 2.627], [0.522, 6.534, 8.473], [6.269, 2.132, 6.498], [7.118, 3.393, 3.93], [7.12, 5.946, 9.613], [8.185, 7.346, 0.73], [7.165, 8.252, 3.077], [1.123, 10.094, 2.118], [8.102, 3.536, 8.13], [8.889, 10.544, 3.442], [5.102, 4.781, 5.618], [1.872, 8.297, 10.328], [0.203, 3.617, 9.451], [7.108, 9.918, 9.924], [5.378, 4.12, 9.695], [5.579, 7.512, 5.308], [9.472, 4.342, 5.478], [0.678, 6.99, 5.594], [3.249, 6.247, 4.094]]}}, "run_times": ["melt and quench on the learned potential PET-MAD-S 1.6 (with VASP's single points, to correct its pressure), 6 runs (97 to 102 atoms): 5,448 to 7,301 s each on 4 vCPUs (AMD EPYC).", "r²SCAN+rVV10 relaxation in VASP, 6 runs (97 to 102 atoms): 221 to 422 s each on 16 vCPUs (AMD EPYC).", "r²SCAN response to a field in VASP, 4 runs (97 to 102 atoms): 771 to 1,265 s each on 16 vCPUs (AMD EPYC).", "r²SCAN+rVV10 force constants in VASP, 4 runs (97 to 102 atoms): 410 to 643 s each on 16 vCPUs (AMD EPYC).", "r²SCAN+rVV10 elastic constants in VASP, 6 runs (97 to 102 atoms): 535 to 1,799 s each on 16 vCPUs (AMD EPYC, Intel Xeon).", "HSE06 levels in VASP, 4 runs (97 to 102 atoms): 98 to 132 s each on 16 vCPUs (AMD EPYC, Intel Xeon).", "r²SCAN optical spectrum in VASP, 4 runs (97 to 102 atoms): 321 to 516 s each on 16 vCPUs (AMD EPYC, Intel Xeon)."]}